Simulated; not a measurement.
{"formula": "CaAuP", "space_group": "P6_3/mmc", "property": "phonon-limited electrical resistivity", "method": {"name": "An attempt at harmonic phonons and their coupling to the electrons by linear response in r²SCAN, without spin–orbit coupling, and then at the Boltzmann equation, whose result our own script scales to the converged plasma energy", "program": "dft"}, "notes": ["The DFT code relaxed the crystal again in r²SCAN, where its volume is the same. Linear response gave its harmonic phonons and their coupling to the electrons, on a mesh that stands for a supercell 13 Å wide. The electrons' smearing of 0.4 eV, with which the phonons were calculated, can hide a weak charge-density wave. For the sums over the Fermi surface, the phonons and their coupling were interpolated onto a much denser mesh.", "Spin–orbit coupling is left out, which may matter with Au."], "caution": "Some of these results are doubtful; see the notes after them.", "values": {"resistivity_300K_microohm_cm": null}, "structure": {"cell": {"a": 4.263, "c": 7.927}, "sites": [["Ca", "2a", 0, 0, 0], ["Au", "2c", "1/3", "2/3", 0.25], ["P", "2d", "1/3", "2/3", 0.75]], "relaxed_in": "r²SCAN", "starting_structure": "a measured one from the Crystallography Open Database"}, "ground_state": {"method": "r²SCAN", "program": "dft", "energy_above_hull_meV_per_atom": 0, "magnetic_order": "none"}, "notes_on_the_results": {"notes": ["No value is given. It is a semimetal or a poor metal, with a plasma energy of 1.2 eV in r²SCAN, whose few carriers depend too much on the functional and the mesh.", "Its Fermi surface has features that are too fine for the mesh. The run's numbers follow all the same. They may be far off.", "By the Boltzmann equation, phonons give a perfect crystal 43.1 μΩ cm at 300 K, as the inverse of its mean conductivity. It is 29.9 in the plane of a and b, and 369 along c.", "Carriers, in r²SCAN: a plasma energy of 1.24 eV, 0.04 states per eV per atom at the Fermi level, and a root mean square speed of 0.55 × 10⁶ m/s. The plasma energy is a root mean square over directions. It is 1.48 in the plane of a and b, and 0.420 along c. The density of states is averaged over much less than 0.1 eV, and a mean over that range differs from it.", "Scattering: λ = 0.08, and λ_tr = 0.08 with each collision counted by how much it turns the current. Half of λ_tr comes from phonons under 16.9 meV. The lifetime, by Drude's formula, is 74.3 fs.", "In μΩ cm, the resistivity is 1207 λ_tr over the square of the plasma energy in eV, times 0.95 for how fully 300 K excites the phonons, and times 0.69 for the rest: the current favours the states that scatter least, and the bands change within kT of the Fermi level. With only the temperature and the phonons' excitation changed, as in Ziman's formula, it rises by 0.367% per K at 300 K, and falls to 6.4 μΩ cm at 77 K, where that formula errs high. Half of the resistivity at 77 K comes from phonons under 15.7 meV.", "The mean free path, weighted by the current, is 64.7 nm. A square wire 8 nm wide along the best of three directions at right angles would have 154 μΩ cm, if its walls scatter every electron diffusely. That isn't converged, so it isn't among the values.", "By Drude's formula, the resistivity is scaled from the plasma energy on the Fermi surface's mesh to the converged one. The mean free path isn't scaled, and its change with the mesh isn't given. With an eighth of the points on the mesh for the Fermi surface, the resistivity comes out 45% lower, and changes by up to 45% along single directions, and the wire's differs by 110%. The density of states on the mesh for the Fermi surface is 8% above the converged one, so λ is probably about as much too high. The figure that is given for the states at the Fermi level is the converged one, and not the mesh's. The phonons' own mesh wasn't refined. At q = (0.5, 0, 0) and q = (0.5, 0, 0.5) in the reciprocal axes of the cell that is given, where a distortion would double the primitive cell, the phonons are merely interpolated, so an instability there could be missed."], "on_the_method": {"known_error": "In our tests it gave 0.35 to 1.6 times the measured resistivities of 37 compounds, and typically 0.85 times. Those runs had passed the checks that this one failed."}}, "run_times": {"this_property": ["r²SCAN single point, 2 runs (6 atoms): 5 s (81 k-points) and 11 s (1,008 k-points) on 4 vCPUs (AMD EPYC).", "r²SCAN relaxation, 2 runs (6 atoms, 3 steps): 6 s (196 k-points) and 9 s (405 k-points) on 4 vCPUs (AMD EPYC).", "r²SCAN DFPT electron–phonon coupling with its ground state, Boltzmann resistivity and Eliashberg equations (6 atoms, 486 k-points, 18-point q-mesh, 9,216-point fine k- and q-mesh): 20 min on 60 vCPUs (Intel Xeon).", "Together these used 20 vCPU-hours."]}}